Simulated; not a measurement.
{"formula": "BaBiAlSe4", "space_group": "P2_1/m", "property": "band gap under pressure", "method": {"name": "r²SCAN+rVV10, from cells of slightly less and more volume with the shape and atoms relaxed, at 0 K", "program": "dft", "known_error": "In our tests of r²SCAN on nine mostly stiff crystals without moments, the gap's dE/d ln V was on average 1.0 eV from the measured one and its dE/dP 7 meV per GPa, though a soft crystal's error per GPa can be many times that."}, "notes": ["The slopes leave out spin–orbit coupling, which can change them.", "The remaining notes are on the crystal's structure and ground state.", "Without spin–orbit coupling, the gap in r²SCAN+rVV10 of a compound of Pb, Bi or Po can be far wider than the real one, as it is in PbTe and Bi₂Te₃.", "With spin–orbit coupling a gap in r²SCAN+rVV10 is usually too narrow, so it needn't be nearer the real one than the gap without."], "caution": "Some of these results are doubtful; see the notes after them.", "structure": {"cell": {"a": 6.877, "b": 7.056, "c": 8.725, "beta": 107.96}, "sites": [["Ba", "2e", 0.2444, 0.25, 0.4411], ["Bi", "2e", 0.2685, 0.25, 0.9635], ["Al", "2e", 0.726, 0.25, 0.8174], ["Se", "2e", 0.9239, 0.25, 0.6409], ["Se", "2e", 0.9371, 0.25, 0.0878], ["Se", "4f", 0.5052, 0.0086, 0.2297]], "relaxed_in": "r²SCAN+rVV10", "starting_structure": "a calculated one from the Alexandria database"}, "values": {"gap_slope_with_pressure_meV_per_GPa": -28.2, "gap_slope_with_log_volume_eV": 0.82, "least_direct_gap_slope_with_log_volume_eV": 2.77, "hydrostatic_bulk_modulus_GPa": 29.3}, "ground_state": {"method": "r²SCAN+rVV10", "program": "dft", "energy_above_hull_meV_per_atom": 75, "band_gap_eV": 1.67, "band_gap_with_spin_orbit_eV": 1.28, "magnetic_order": "none"}, "notes_on_the_results": {"notes": ["With 2% less and more volume (steps of 0.02 in ln V), and the shape and atoms relaxed, the pressure changes by +0.63 and −0.54 GPa, which is a bulk modulus of 29.3 GPa. Each 1% of volume changes a by 0.42%, b by 0.38% and c by 0.18%, and the angles too.", "The r²SCAN+rVV10 gap changes by −20 meV when squeezed and by +13 meV when stretched, so dE/d ln V is 0.82 eV and dE/dP is −28.2 meV per GPa.", "The least direct gap changes by −55 meV when squeezed and by +56 meV when stretched, so its dE/d ln V is 2.77 eV and its dE/dP is −94.7 meV per GPa.", "A small strain leads to a lower energy, so the structure may be unstable, and these results are for it with its symmetry kept.", "A slope of under 1 eV in the volume is within the method's error, so even its sign is unsure."]}, "run_times": {"this_property": ["r²SCAN+rVV10 relaxation in a fixed cell, 9 runs (14 atoms, 96 k-points): from 19 s (3 steps) to 43 s (7 steps) on 16 vCPUs (AMD EPYC), summing to 4.5 min.", "r²SCAN+rVV10 single point with band energies, 3 runs (14 atoms, 24 k-points, bands at 40 k-points): 9 to 11 s each on 16 vCPUs (AMD EPYC), summing to 29 s.", "Together these used 80 vCPU-minutes."]}}